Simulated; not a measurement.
{"formula": "RbB5O6(OH)4·2H2O", "space_group": "Aea2", "property": "second-order optical susceptibility", "method": {"name": "r²SCAN perturbation theory to third order, for the electrons at low frequency with the ions held, on the structure from r²SCAN+rVV10", "program": "The DFT code, with our own scripts for the figures over directions", "known_error": "In our tests on 17 crystals with gaps over 1.5 eV in r²SCAN, a main entry was typically 15% from the one measured with infrared light and at worst 3 times it, in NaNO₂, and small entries were far rougher."}, "notes": ["The response has local fields but no excitons, and keeps r²SCAN's own gap, which is about 6.3 eV on its k-mesh, though a mesh can miss the band edges.", "d is half of χ⁽²⁾, in Voigt's notation with x, y and z along a, b and c. Symmetry, and Kleinman's at low frequency, gives the entries that aren't listed, and all change sign in the inverted crystal.", "A powder's d is Kurtz and Perry's root mean square over orientations, which ignores phase matching. The largest d is a size, without its sign.", "Miller's ratio is the powder's d over the cube of the mean linear susceptibility.", "The groups that contain hydrogen are held in one orientation here. In a real crystal such groups often turn or are disordered, which can average their share of the effect away.", "The remaining notes are on the crystal's structure and ground state.", "The gap in r²SCAN+rVV10 is typically 20 to 30% too narrow, by our tests."], "values": {"powder_d_pm_per_V": 0.05, "largest_d_with_pump_and_harmonic_polarised_alike_pm_per_V": 0.12, "light_polarised_for_that_d": "along c", "d_pm_per_V": {"d33": -0.12, "d31": 0.02, "d32": 0.0}, "refractive_indices_for_light_polarised": {"along a": 1.503, "along b": 1.446, "along c": 1.444}, "miller_ratio_pm_per_V": 0.033}, "structure": {"cell": {"a": 11.217, "b": 10.896, "c": 9.091}, "sites": [["Rb", "4a", 0, 0, -0.0015], ["H", "8b", -0.0052, 0.2405, 0.2633], ["H", "8b", 0.016, 0.1454, 0.6573], ["H", "8b", 0.1689, 0.3282, 0.2289], ["H", "8b", 0.2566, 0.1843, 0.1458], ["B", "4a", 0, 0, 0.4051], ["B", "8b", 0.1866, 0.4048, 0.8112], ["B", "8b", 0.2014, 0.0543, 0.5013], ["O", "8b", 0.0233, 0.3241, 0.2464], ["O", "8b", 0.0657, 0.4134, 0.8104], ["O", "8b", 0.0813, 0.0707, 0.5002], ["O", "8b", 0.223, 0.1139, 0.0933], ["O", "8b", 0.2425, 0.3262, 0.7174], ["O", "8b", 0.2445, 0.4727, 0.4062]], "relaxed_in": "r²SCAN+rVV10", "starting_structure": "a measured one from the Crystallography Open Database"}, "ground_state": {"method": "r²SCAN+rVV10", "program": "dft", "energy_above_hull_meV_per_atom": 6, "magnetic_order": "none"}, "run_times": {"this_property": ["r²SCAN DFPT Raman tensors and χ⁽²⁾ with their ground state (52 atoms, 18 k-points, further k-points of its own for the field's response): 2.3 min on 16 vCPUs (Intel Xeon)."]}}